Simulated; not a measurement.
{"formula": "SrSe", "space_group": "Fm-3m", "property": "the electronic permittivity and Born charges in a chosen functional, on the same structure", "method": {"name": "the electrons' response, starting from the crystal as relaxed in r²SCAN+rVV10", "program": "our DFT code", "settings": {"functional": "r2scan"}, "run_in": "r²SCAN", "as_run": ["Our DFT code calculated the response to a field by perturbation theory in r²SCAN, on the structure from r²SCAN+rVV10."], "by_quantity": ["birefringence: r²SCAN, on the structure from r²SCAN+rVV10, of the electrons alone, at long wavelengths; in size", "electronic permittivity: r²SCAN, on the structure from r²SCAN+rVV10", "refractive index: r²SCAN, on the structure from r²SCAN+rVV10, of the electrons alone, at long wavelengths"], "in_general": "Perturbation theory in the chosen functional, with no U, gives the electrons' response to a uniform field, with local fields and exchange and correlation. The structure and magnetic order stay the ground state's, so a difference between functionals is the electrons' alone. Against about 20 crystals' measurements, the mean permittivity in PBEsol was typically 10% high, in r²SCAN 4% high and in HSE06 2% off, more at narrow gaps. Our DFT code, or in a repeat VASP, gives the permittivity and the Born charges, and our own scripts impose the crystal's symmetry and the charges' sum rule, and take square roots for the indices."}, "notes": ["Our DFT code calculated the response to a field by perturbation theory in r²SCAN, on the structure from r²SCAN+rVV10."], "structure": {"cell": {"a": 6.242}, "sites": [["Sr", "4a", 0, 0, 0], ["Se", "4b", 0.5, 0.5, 0.5]], "relaxed_in": "r²SCAN+rVV10", "starting_structure": "a measured one from the Crystallography Open Database"}, "values": {"electronic_permittivity_in_r²SCAN": 4.72, "refractive_index_in_r²SCAN": 2.172, "birefringence_in_r²SCAN": 0}, "notes_on_the_results": {"notes": ["Electronic permittivity ε∞, with the ions held: 4.72. Well below the gap and above the vibrations, the mean gives a refractive index of 2.172.", "Born charges in e, as means over directions: Sr +2.35, Se −2.35."]}, "run_times": {"this_calculation": ["Our DFT code, r²SCAN single point (2 atoms, 5×5×5 k-mesh): 1 s on 4 vCPUs (AMD EPYC).", "Our DFT code, r²SCAN DFPT permittivity and Born charges with their ground state (2 atoms, 5×5×5 k-mesh, 6×6×6 k-mesh for the field's response in a reduced basis): 19 s on 4 vCPUs (Intel Xeon).", "Together these used 80 vCPU-seconds."]}}